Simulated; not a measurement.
{"series": "A free film of a compound in the phase zinc blende (F-43m) with (110) faces, 7 layers of cations thick, at its crystal's own lattice, bare", "what_changes": "the compound", "about": "These values are gathered from the members' own records, and the series may have further members that aren't given here. A pair of members is compared in the methods that have both. The methods disagree on it if two put it in opposite orders, each by more than any stated margin, and it's otherwise too close to tell if one is within that margin. Signs are counted likewise. A percentage is null where the mean size is within the margin. Agreement between methods doesn't show that they're right.", "quantities": [{"quantity": "the mean surface energy of its two faces, in J/m²", "methods_and_checks": ["Single points, in VASP unless another code is named, on r²SCAN+rVV10 structures that the learned potential PET-MAD searched, at 0 K with static nuclei. One-shot HSE06 is HSE06's energy and levels on r²SCAN+rVV10's orbitals, without self-consistency. r²SCAN+rVV10's bare surface energies, as means over Wulff shapes, against 17 measured on oxides, nearly all by calorimetry on powders: 28% off on average (our mark is 25%), and 7 are too large in size; the changes between them are 79% off (mark 50%), and 37 of 49 go the right way. This missed our marks. The measurements disagree too: monoclinic ZrO2 has 3.45 J/m² by its heat of solution (Radha et al., 2009), and 1.93 by that of adsorbing water (Drazin and Castro, 2015). r²SCAN+rVV10's shifts of the outer atoms, against 18 from diffraction on TiO2, Al2O3, MgO and ZnO: 64% off on average (our mark is 40%), and 12 are too large in size; 16 of 18 have the right sign. This missed our marks. A search with twice the effort, from another seed, found a lower form, by over 0.02 J/m², in 0 of 40 bare films that keep their phase. The largest gain was 0.00 J/m², or 0% of their mean surface energy. The records give the forms so found, but a film with no such start may have missed as much."], "members": [{"member": "AlN", "r²SCAN+rVV10": 2.748, "r²SCAN": 2.549, "PBEsol": 2.461, "LDA": 2.595, "one-shot HSE06": 2.462, "HSE06": 2.455}, {"member": "GaN", "r²SCAN+rVV10": 2.257, "r²SCAN": 2.03, "PBEsol": 1.938, "LDA": 2.123, "one-shot HSE06": 1.938, "HSE06": 1.932}, {"member": "ZnO", "r²SCAN+rVV10": 1.34, "r²SCAN": 1.157, "PBEsol": 1.038, "LDA": 1.2, "one-shot HSE06": 1.029, "HSE06": 1.026}], "agreement": {"margin": 0.02, "all methods": {"on_each_member's_sign": {"agree": 3, "disagree": 0}, "on_each_pair's_order": {"agree": 3, "disagree": 0}}, "r²SCAN against r²SCAN+rVV10": {"on_each_member's_sign": {"agree": 3, "disagree": 0}, "on_each_pair's_order": {"agree": 3, "disagree": 0}, "mean_difference": -0.203, "mean_absolute_difference_as_percent_of_the_mean_size": 9.6, "mean_absolute_difference_in_changes_between_members_as_percent_of_their_mean_size": 3.1}, "PBEsol against r²SCAN+rVV10": {"on_each_member's_sign": {"agree": 3, "disagree": 0}, "on_each_pair's_order": {"agree": 3, "disagree": 0}, "mean_difference": -0.303, "mean_absolute_difference_as_percent_of_the_mean_size": 14.3, "mean_absolute_difference_in_changes_between_members_as_percent_of_their_mean_size": 2.3}, "LDA against r²SCAN+rVV10": {"on_each_member's_sign": {"agree": 3, "disagree": 0}, "on_each_pair's_order": {"agree": 3, "disagree": 0}, "mean_difference": -0.142, "mean_absolute_difference_as_percent_of_the_mean_size": 6.7, "mean_absolute_difference_in_changes_between_members_as_percent_of_their_mean_size": 1.3}, "one-shot HSE06 against r²SCAN+rVV10": {"on_each_member's_sign": {"agree": 3, "disagree": 0}, "on_each_pair's_order": {"agree": 3, "disagree": 0}, "mean_difference": -0.305, "mean_absolute_difference_as_percent_of_the_mean_size": 14.4, "mean_absolute_difference_in_changes_between_members_as_percent_of_their_mean_size": 2.3}, "HSE06 against r²SCAN+rVV10": {"on_each_member's_sign": {"agree": 3, "disagree": 0}, "on_each_pair's_order": {"agree": 3, "disagree": 0}, "mean_difference": -0.311, "mean_absolute_difference_as_percent_of_the_mean_size": 14.7, "mean_absolute_difference_in_changes_between_members_as_percent_of_their_mean_size": 2.3}}}, {"quantity": "the film's energy over the compound's usual crystal, in meV per cation", "methods_and_checks": ["Single points, in VASP unless another code is named, on r²SCAN+rVV10 structures that the learned potential PET-MAD searched, at 0 K with static nuclei. One-shot HSE06 is HSE06's energy and levels on r²SCAN+rVV10's orbitals, without self-consistency. r²SCAN+rVV10's bare surface energies, as means over Wulff shapes, against 17 measured on oxides, nearly all by calorimetry on powders: 28% off on average (our mark is 25%), and 7 are too large in size; the changes between them are 79% off (mark 50%), and 37 of 49 go the right way. This missed our marks. The measurements disagree too: monoclinic ZrO2 has 3.45 J/m² by its heat of solution (Radha et al., 2009), and 1.93 by that of adsorbing water (Drazin and Castro, 2015). r²SCAN+rVV10's shifts of the outer atoms, against 18 from diffraction on TiO2, Al2O3, MgO and ZnO: 64% off on average (our mark is 40%), and 12 are too large in size; 16 of 18 have the right sign. This missed our marks. A search with twice the effort, from another seed, found a lower form, by over 0.02 J/m², in 0 of 40 bare films that keep their phase. The largest gain was 0.00 J/m², or 0% of their mean surface energy. The records give the forms so found, but a film with no such start may have missed as much."], "members": [{"member": "AlN", "r²SCAN+rVV10": 707.0, "r²SCAN": 659.8, "PBEsol": 635.1, "LDA": 668.1, "one-shot HSE06": 642.2, "HSE06": 640.6}, {"member": "GaN", "r²SCAN+rVV10": 590.2, "r²SCAN": 532.3, "PBEsol": 507.0, "LDA": 553.8, "one-shot HSE06": 512.9, "HSE06": 511.6}, {"member": "ZnO", "r²SCAN+rVV10": 366.3, "r²SCAN": 319.0, "PBEsol": 284.2, "LDA": 325.8, "one-shot HSE06": 290.8, "HSE06": 289.8}], "agreement": {"margin": 3.0, "all methods": {"on_each_member's_sign": {"agree": 3, "disagree": 0}, "on_each_pair's_order": {"agree": 3, "disagree": 0}}, "r²SCAN against r²SCAN+rVV10": {"on_each_member's_sign": {"agree": 3, "disagree": 0}, "on_each_pair's_order": {"agree": 3, "disagree": 0}, "mean_difference": -50.8, "mean_absolute_difference_as_percent_of_the_mean_size": 9.2, "mean_absolute_difference_in_changes_between_members_as_percent_of_their_mean_size": 3.1}, "PBEsol against r²SCAN+rVV10": {"on_each_member's_sign": {"agree": 3, "disagree": 0}, "on_each_pair's_order": {"agree": 3, "disagree": 0}, "mean_difference": -79.1, "mean_absolute_difference_as_percent_of_the_mean_size": 14.3, "mean_absolute_difference_in_changes_between_members_as_percent_of_their_mean_size": 3.3}, "LDA against r²SCAN+rVV10": {"on_each_member's_sign": {"agree": 3, "disagree": 0}, "on_each_pair's_order": {"agree": 3, "disagree": 0}, "mean_difference": -38.6, "mean_absolute_difference_as_percent_of_the_mean_size": 7.0, "mean_absolute_difference_in_changes_between_members_as_percent_of_their_mean_size": 1.2}, "one-shot HSE06 against r²SCAN+rVV10": {"on_each_member's_sign": {"agree": 3, "disagree": 0}, "on_each_pair's_order": {"agree": 3, "disagree": 0}, "mean_difference": -72.5, "mean_absolute_difference_as_percent_of_the_mean_size": 13.1, "mean_absolute_difference_in_changes_between_members_as_percent_of_their_mean_size": 3.7}, "HSE06 against r²SCAN+rVV10": {"on_each_member's_sign": {"agree": 3, "disagree": 0}, "on_each_pair's_order": {"agree": 3, "disagree": 0}, "mean_difference": -73.8, "mean_absolute_difference_as_percent_of_the_mean_size": 13.3, "mean_absolute_difference_in_changes_between_members_as_percent_of_their_mean_size": 3.6}}}, {"quantity": "the film's gap, in eV", "methods_and_checks": ["Single points, in VASP unless another code is named, on r²SCAN+rVV10 structures that the learned potential PET-MAD searched, at 0 K with static nuclei. One-shot HSE06 is HSE06's energy and levels on r²SCAN+rVV10's orbitals, without self-consistency. The crystals' ionisation energies in HSE06, one-shot or self-consistent, against 9 from photoemission on oxides and GaN: 7% off on average (our mark is 10%), and 3 are too large in size; the changes between them are 71% off (mark 50%), and 24 of 27 go the right way. This missed our marks. A search with twice the effort, from another seed, found a lower form, by over 0.02 J/m², in 0 of 40 bare films that keep their phase. The largest gain was 0.00 J/m², or 0% of their mean surface energy. The records give the forms so found, but a film with no such start may have missed as much. One-shot gaps are wider than self-consistent ones by 10% in TiO2, 32% in CeO2, and within 5% of them in our other compounds that had both."], "members": [{"member": "AlN", "r²SCAN+rVV10": 3.06, "one-shot HSE06": 3.82, "HSE06": 3.83}, {"member": "GaN", "r²SCAN+rVV10": 1.92, "one-shot HSE06": 2.79, "HSE06": 2.8}, {"member": "ZnO", "r²SCAN+rVV10": 1.43, "one-shot HSE06": 2.75, "HSE06": 2.69}], "agreement": {"margin": 0.05, "all methods": {"on_each_member's_sign": {"agree": 3, "disagree": 0}, "on_each_pair's_order": {"agree": 2, "disagree": 0, "too_close_to_tell": 1}}, "one-shot HSE06 against r²SCAN+rVV10": {"on_each_member's_sign": {"agree": 3, "disagree": 0}, "on_each_pair's_order": {"agree": 2, "disagree": 0, "too_close_to_tell": 1}, "mean_difference": 0.983, "mean_absolute_difference_as_percent_of_the_mean_size": 46.0, "mean_absolute_difference_in_changes_between_members_as_percent_of_their_mean_size": 34.4}, "HSE06 against r²SCAN+rVV10": {"on_each_member's_sign": {"agree": 3, "disagree": 0}, "on_each_pair's_order": {"agree": 3, "disagree": 0}, "mean_difference": 0.97, "mean_absolute_difference_as_percent_of_the_mean_size": 45.4, "mean_absolute_difference_in_changes_between_members_as_percent_of_their_mean_size": 30.1}}}, {"quantity": "the crystal's ionisation energy through the film's faces, as their mean, in eV", "methods_and_checks": ["Single points, in VASP unless another code is named, on r²SCAN+rVV10 structures that the learned potential PET-MAD searched, at 0 K with static nuclei. One-shot HSE06 is HSE06's energy and levels on r²SCAN+rVV10's orbitals, without self-consistency. The crystals' ionisation energies in HSE06, one-shot or self-consistent, against 9 from photoemission on oxides and GaN: 7% off on average (our mark is 10%), and 3 are too large in size; the changes between them are 71% off (mark 50%), and 24 of 27 go the right way. This missed our marks. A search with twice the effort, from another seed, found a lower form, by over 0.02 J/m², in 0 of 40 bare films that keep their phase. The largest gain was 0.00 J/m², or 0% of their mean surface energy. The records give the forms so found, but a film with no such start may have missed as much. One-shot gaps are wider than self-consistent ones by 10% in TiO2, 32% in CeO2, and within 5% of them in our other compounds that had both."], "members": [{"member": "AlN", "r²SCAN+rVV10": 6.48, "one-shot HSE06": 7.05, "HSE06": 6.93}, {"member": "GaN", "r²SCAN+rVV10": 6.17, "one-shot HSE06": 6.72, "HSE06": 6.58}, {"member": "ZnO", "r²SCAN+rVV10": 6.23, "one-shot HSE06": 7.28, "HSE06": 7.03}], "agreement": {"margin": 0.05, "all methods": {"on_each_member's_sign": {"agree": 3, "disagree": 0}, "on_each_pair's_order": {"agree": 2, "disagree": 1}}, "one-shot HSE06 against r²SCAN+rVV10": {"on_each_member's_sign": {"agree": 3, "disagree": 0}, "on_each_pair's_order": {"agree": 2, "disagree": 1}, "mean_difference": 0.723, "mean_absolute_difference_as_percent_of_the_mean_size": 11.5, "mean_absolute_difference_in_changes_between_members_as_percent_of_their_mean_size": 161.3}, "HSE06 against r²SCAN+rVV10": {"on_each_member's_sign": {"agree": 3, "disagree": 0}, "on_each_pair's_order": {"agree": 2, "disagree": 1}, "mean_difference": 0.553, "mean_absolute_difference_as_percent_of_the_mean_size": 8.8, "mean_absolute_difference_in_changes_between_members_as_percent_of_their_mean_size": 125.8}}}, {"quantity": "the mean surface stress, in N/m", "methods_and_checks": ["Single points, in VASP unless another code is named, on r²SCAN+rVV10 structures that the learned potential PET-MAD searched, at 0 K with static nuclei. One-shot HSE06 is HSE06's energy and levels on r²SCAN+rVV10's orbitals, without self-consistency. It hasn't been checked against measurements. A search with twice the effort, from another seed, found a lower form, by over 0.02 J/m², in 0 of 40 bare films that keep their phase. The largest gain was 0.00 J/m², or 0% of their mean surface energy. The records give the forms so found, but a film with no such start may have missed as much."], "members": [{"member": "AlN", "r²SCAN+rVV10": -0.9}, {"member": "GaN", "r²SCAN+rVV10": -0.52}, {"member": "ZnO", "r²SCAN+rVV10": -0.79}]}]}